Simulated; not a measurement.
{"formula": "NbMn12", "space_group": "I-4m2", "property": "magnetic ground state among collinear orders", "method": {"name": "r²SCAN", "program": "dft", "known_error": "On metals of V to Ni other than oxides and halides in our tests, it told rightly whether a magnet has a net moment or is an antiferromagnet in 82 of 96, made strong magnets' net moments 14% too large on average, and gave moments to 13 of 22 that have no magnetic order. Its competing phases and elements may have used any of our builds. Put on one zero, their energies agreed within 0.13 meV per atom in nine of ten, but about one magnetic run in fifty ended in another state."}, "notes": ["The moments are spins alone, and a site's is that within a sphere whose radius is about 0.4 of its atom's shortest bond.", "A label such as Mn1 counts that element's sites, in the structure's order.", "Plain r²SCAN's moments in the antiferromagnetic metals that we tested were about right where the measured ones are large, but 1 to 2 μB too high where those are about 2 μB or less. Plain r²SCAN also gives moments, small or large, to many metals that have no magnetic order.", "r²SCAN's large moments on Mn made several metals' volumes over 5% too large in our tests."], "caution": "Some of these results are doubtful; see the notes after them.", "structure": {"cell": {"a": 8.752, "c": 4.977}, "sites": [["Nb", "2a", 0, 0, 0], ["Mn", "8h", 0.2475, 0.7475, 0.25], ["Mn", "8i", 0.2121, 0, 0.5287], ["Mn", "8i", 0.346, 0, 0.036]], "relaxed_in": "r²SCAN", "starting_structure": "a calculated one from the Open Quantum Materials Database"}, "values": {"magnetic_order": "antiferromagnetic", "kind_of_order_is_decided_in_this_method": true, "net_moment_μB_per_formula_unit": 0.0, "site_moments_μB": {"Mn1": [3.25, -3.25], "Mn3": [3.65, -3.65], "Mn2": [3.44, -3.44]}, "list_of_orders": [{"order": "spins opposed in none of the Mn1–Mn1 pairs at 2.43 Å, all of the Mn1–Mn2 pairs at 2.54 Å, all of the Mn3–Mn3 pairs at 2.57 Å and all of the Mn2–Nb pairs at 3.04 Å (0.5 μB on Nb)", "energy_meV_per_magnetic_atom": -296}, {"order": "spins opposed in all of the Mn1–Mn1 pairs at 2.43 Å, half of the Mn1–Mn2 pairs at 2.54 Å and all of the Mn3–Mn3 pairs at 2.57 Å", "energy_meV_per_magnetic_atom": -284}, {"order": "the ground state's order (spins opposed in all of the Mn1–Mn1 pairs at 2.43 Å, half of the Mn1–Mn2 pairs at 2.54 Å and none of the Mn3–Mn3 pairs at 2.57 Å)", "energy_meV_per_magnetic_atom": -277}, {"order": "Mn opposed to Nb (spins opposed in none of the Mn1–Mn1 pairs at 2.43 Å, none of the Mn1–Mn2 pairs at 2.54 Å, none of the Mn3–Mn3 pairs at 2.57 Å and all of the Mn2–Nb pairs at 3.04 Å) (1.7 μB on Nb)", "energy_meV_per_magnetic_atom": 0}]}, "ground_state": {"method": "r²SCAN", "program": "dft", "energy_above_hull_meV_per_atom": 107}, "notes_on_the_results": {"notes": ["By their coarse meshes of k-points, the list's energies can be several meV off.", "The crystal's relaxation began in space group I4/mmm with 13 atoms in the primitive cell, and didn't keep that symmetry.", "Spins are opposed in all of the Mn1–Mn2 pairs at 2.46 Å and in all of the Mn1–Mn1 pairs at 2.49 Å.", "This is the lowest state found from 68 collinear starts. The list's distances and energies, per Mn, are from rougher runs with fewer k-points, on one structure from earlier in the search, far from the final one. With the two compared states relaxed and with the full k-points, this state lies 45 meV per Mn below the state that parallel spins led to. The order that is lowest in the list ends 10.0 meV per Mn above this one. Some spins of a parallel start turned over by themselves, so there is no relaxed parallel state to compare with. The list leaves out further states, from −272 up.", "By our own fit to the orders' energies, the couplings compete. So a non-collinear order, which this search leaves out, may be lower."]}}